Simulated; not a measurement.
{"formula": "SrPd2SnSi", "space_group": "P4/nmm", "property": "band gap", "method": {"name": "HSE06, without phonons or spin–orbit coupling", "program": "dft", "known_error": "In our tests HSE06 closed several narrow gaps, of up to 0.3 eV, and an optical one of 0.75 eV. A zero can also be false where the real crystal has a lower symmetry."}, "values": {"band_gap_eV": 0.0, "band_gap_with_spin_orbit_eV": null}, "structure": {"origin_choice": 2, "cell": {"a": 4.439, "c": 10.477}, "sites": [["Sr", "2c", 0.25, 0.25, 0.2358], ["Pd", "2a", 0.75, 0.25, 0], ["Pd", "2c", 0.25, 0.25, 0.6624], ["Sn", "2b", 0.75, 0.25, 0.5], ["Si", "2c", 0.25, 0.25, 0.893]], "relaxed_in": "r²SCAN", "starting_structure": "a guess, made by putting other elements into another crystal's structure, and relaxing or resizing it with learned potentials"}, "ground_state": {"method": "r²SCAN", "program": "dft", "energy_above_hull_meV_per_atom": 0, "band_gap_eV": 0.0, "band_gap_with_spin_orbit_eV": 0.0, "magnetic_order": "none"}, "notes_on_the_results": {"notes": ["HSE06 with spin–orbit coupling wasn't run, since so plain a metal would have no gap with it either."]}, "run_times": {"this_property": ["HSE06 single point with band energies (10 atoms, 72 k-points, bands at 6 k-points): 23 s on 16 vCPUs (AMD EPYC)."]}}